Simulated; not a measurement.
{"formula": "BaAg2MgV2O8", "space_group": "P-3", "property": "elastic stiffness", "method": {"name": "r²SCAN, from the stresses under strains of about 1% with the atoms relaxed, at 0 K", "program": "dft", "known_error": "In our tests of r²SCAN on semiconductors and insulators without moments, the bulk modulus was typically 6% from the measured one (167 crystals), and the shear modulus 4%, mostly too high (57)."}, "notes": ["The constants are the independent ones, in Voigt's notation, with x along a and y in the plane of a and b.", "The first three moduli are a polycrystal's, as Hill's means of Reuss's and Voigt's bounds, and they give the sound speeds and the Debye temperature. The hydrostatic bulk modulus is a single crystal's, in the limit of zero pressure. The minimum conductivity is Cahill's estimate of what vibrations alone would carry in the same solid fully disordered, at high temperature, and isn't the crystal's.", "An elastically stable crystal can still have unstable vibrations.", "The remaining notes are on the crystal's structure and ground state.", "r²SCAN puts Cu's and Ag's filled d levels too high, so such a compound's gap is typically 0.8 to 1.5 eV too narrow, and can close."], "structure": {"cell": {"a": 5.509, "c": 7.215}, "sites": [["Ag", "2d", "1/3", "2/3", 0.3175], ["Ba", "1a", 0, 0, 0], ["Mg", "1b", 0, 0, 0.5], ["V", "2d", "1/3", "2/3", 0.7489], ["O", "2d", "1/3", "2/3", 0.9815], ["O", "6g", 0.0897, 0.3331, 0.6757]], "relaxed_in": "r²SCAN", "starting_structure": "a calculated one from the Materials Cloud three-dimensional crystals database, as copied in the data set Massive Atomic Diversity"}, "values": {"bulk_modulus_GPa": 92.5, "shear_modulus_GPa": 36.6, "young_modulus_GPa": 97.0, "poisson_ratio": 0.33, "elastically_stable": true, "elastic_constants_GPa": {"C11": 159, "C12": 84.7, "C13": 59.5, "C33": 122, "C44": 34.9, "C14": -6.0, "C15": -1.1}, "density_g_per_cm3": 5.32, "hydrostatic_bulk_modulus_GPa": 90.8, "bulk_modulus_bounds_GPa": [90.8, 94.2], "shear_modulus_bounds_GPa": [36.0, 37.2], "universal_anisotropy_index": 0.21, "bulk_over_shear_modulus": 2.53, "young_moduli_along_x_y_z_GPa": [104, 104, 92.9], "linear_compressibilities_along_x_y_z_per_TPa": [2.75, 2.75, 5.52], "longitudinal_sound_speed_km_per_s": 5.15, "transverse_sound_speed_km_per_s": 2.62, "mean_sound_speed_km_per_s": 2.94, "debye_temperature_K": 367, "minimum_lattice_thermal_conductivity_W_per_m_K": 1.0}, "ground_state": {"method": "r²SCAN", "program": "dft", "energy_above_hull_meV_per_atom": 0, "magnetic_order": "none"}, "run_times": {"this_property": ["r²SCAN relaxation in a fixed cell for the elastic constants, 5 runs (14 atoms, 108 k-points): from 8 s (3 steps) to 17 s (5 steps) on 16 vCPUs (AMD EPYC), summing to 73 s."]}}